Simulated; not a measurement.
{"formula": "NiCoMnF6", "space_group": "P4_2nm", "property": "refractive index and optical absorption", "method": {"name": "r²SCAN+U by independent particles, moved to HSE06's gap, without excitons, local fields, phonons or spin–orbit coupling", "program": "dft", "known_error": "We have no test on magnets, and in our tests on 54 other crystals with direct gaps over 1.2 eV, it missed the refractive index measured below the gap by 3% on average."}, "notes": ["In a magnet one shift for all transitions is crude, and those within an ion's own shell, which colour many such crystals, are missing.", "The onsets share the error of HSE06's gap. In our tests on 44 magnetic insulators of 3d metals, HSE06 missed the measured gap, mostly an edge of absorption, by 0.7 eV on average, and was usually too wide.", "The remaining notes are on the crystal's structure and ground state.", "In our tests on five chlorides and bromides, the gap in r²SCAN with a U was up to 1.5 eV too narrow. We have tested no fluoride, whose gap may be several eV too narrow.", "r²SCAN+U can choose the wrong magnetic order, or give one to a crystal that really has none."], "values": {"refractive_index_at_long_wavelengths": 1.53, "electronic_permittivity": 2.34, "refractive_index_at_589_nm": 1.54, "refractive_index_at_589_nm_by_polarisation": {"across c": 1.54, "along c": 1.55}, "birefringence_at_long_wavelengths": 0.019, "birefringence_at_589_nm": 0.018, "abbe_number": 62, "onset_of_direct_absorption_at_1_per_μm_eV": 5.15, "onset_above_band_gap_eV": 0.29, "onset_of_direct_absorption_at_10_per_μm_eV": 5.29, "direct_absorption_at_589_nm_per_μm": 0, "efficiency_of_an_ideal_solar_cell_0.5_μm_thick_by_direct_absorption_percent": 0.0}, "structure": {"cell": {"a": 4.753, "c": 9.537}, "sites": [["Ni", "2a", 0, 0, 0], ["Co", "2a", 0, 0, 0.334], ["Mn", "2a", 0, 0, 0.6665], ["F", "4c", 0.1892, 0.1892, 0.1642], ["F", "4c", 0.1987, 0.1987, 0.8402], ["F", "4c", 0.202, 0.202, 0.4963]], "relaxed_in": "r²SCAN+U (U = 2.4 eV on Ni, 2.3 eV on Co and 1.7 eV on Mn)", "starting_structure": "a calculated one from the Alexandria database"}, "ground_state": {"method": "r²SCAN+U", "program": "dft", "energy_above_hull_meV_per_atom": 3, "magnetic_order": "antiferromagnetic"}, "notes_on_the_results": {"notes": ["Every transition is moved up by 1.41 eV, which makes the least direct gap 4.86 eV, as in HSE06. That is also its band gap.", "The transition across r²SCAN+U's least direct gap, at R, is forbidden or nearly so: its Kane energy 2|p|²/m is under 0.01 eV. No transition at that point up to 3.0 eV higher has a mean Kane energy of 1 eV.", "The polarisations' onsets lie close together: their spread, from where one reaches 1 per μm to where all do, is 0.03 eV.", "Up to 12 eV, the mean ε₂, smoothed, has 5 peaks, of which the lowest in energy and the most prominent are 0.51 at 5.3 eV, 0.54 at 6.7 eV, 1.9 at 10.1 eV and 1.8 at 10.6 eV."]}, "run_times": {"this_property": ["HSE06 single point with band energies (18 atoms, 32 k-points, bands at 1 k-point, spin-polarised): 78 s on 16 vCPUs (AMD EPYC).", "r²SCAN+U single point with independent-particle optics, 2 runs (18 atoms, 192 k-points, spin-polarised): 67 s (1 k-point for the optics, 58 empty bands) and 14 min (80 empty bands) on 16 vCPUs (AMD EPYC).", "Together these used 4.3 vCPU-hours."]}}